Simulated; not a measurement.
{"formula": "BaGd2CuO5", "space_group": "Pnma", "property": "band gap and magnetic moments under pressure", "method": {"name": "r²SCAN, from cells of slightly less and more volume with the shape and atoms relaxed, at 0 K", "program": "dft", "known_error": "In our tests of r²SCAN on nine mostly stiff crystals without moments, the gap's dE/d ln V was on average 1.0 eV from the measured one and its dE/dP 7 meV per GPa, though a soft crystal's error per GPa can be many times that, and those tests say nothing of a magnet's slopes."}, "notes": ["The remaining notes are on the crystal's structure and ground state.", "r²SCAN can choose the wrong magnetic order, or give one to a crystal that really has none."], "caution": "Some of these results are doubtful; see the notes after them.", "structure": {"cell": {"a": 12.281, "b": 5.721, "c": 7.239}, "sites": [["Ba", "4c", 0.0944, 0.25, 0.0683], ["Gd", "4c", 0.212, 0.25, 0.6134], ["Gd", "4c", 0.4258, 0.25, 0.8953], ["Cu", "4c", 0.3393, 0.25, 0.2829], ["O", "4c", 0.401, 0.25, 0.5781], ["O", "8d", 0.0673, 0.5098, 0.6674], ["O", "8d", 0.2279, 0.0072, 0.3513]], "relaxed_in": "r²SCAN", "starting_structure": "a calculated one from the Materials Project"}, "values": {"gap_slope_with_pressure_meV_per_GPa": 6.8, "gap_slope_with_log_volume_eV": -0.85, "least_direct_gap_slope_with_log_volume_eV": 0.51, "log_moment_slope_with_log_volume": 0.03, "hydrostatic_bulk_modulus_GPa": 125}, "ground_state": {"method": "r²SCAN", "program": "dft", "energy_above_hull_meV_per_atom": 0, "band_gap_eV": 1.53, "magnetic_order": "antiferromagnetic"}, "notes_on_the_results": {"notes": ["With 2% less and more volume (steps of 0.02 in ln V), and the shape and atoms relaxed, in the same magnetic order, the pressure changes by +2.64 and −2.37 GPa, which is a bulk modulus of 125 GPa. Each 1% of volume changes a by 0.27%, b by 0.26% and c by 0.47%.", "The r²SCAN gap changes by +16 meV when squeezed and by −18 meV when stretched, so dE/d ln V is −0.85 eV and dE/dP is 6.8 meV per GPa.", "The least direct gap changes by −12 meV when squeezed and by +8 meV when stretched, so its dE/d ln V is 0.51 eV and its dE/dP is −4.0 meV per GPa.", "The integral of the spin density's size, which is 1.68 μB per atom, changes by −0.06% when squeezed and by +0.06% when stretched, so d ln m/d ln V is 0.03.", "A slope of under 1 eV in the volume is within the method's error, so even its sign is unsure.", "The remaining notes are on the crystal's structure and ground state.", "In rougher runs, whose k-points may differ, another magnetic order lies only 2.0 meV per Gd or Cu atom above the one that is given, and has a gap in r²SCAN that is about 0.6 eV narrower.", "Without a U, the gap in r²SCAN of a compound with moments on an open d shell can be several times too narrow."]}, "run_times": {"this_property": ["r²SCAN relaxation in a fixed cell, 6 runs (36 atoms, 105 k-points, spin-polarised): from 2.7 min (2 steps) to 4.2 min (4 steps) on 16 vCPUs (Intel Xeon), summing to 21 min.", "r²SCAN single point with band energies, 3 runs (36 atoms, 105 k-points, bands at 28 k-points, spin-polarised): 66 s to 2.2 min each on 16 vCPUs, summing to 5.0 min.", "Together these used 7.0 vCPU-hours."]}}